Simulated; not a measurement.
{"formula": "CdPdF4", "space_group": "I4/mcm", "property": "electric field gradients and quadrupole couplings", "method": {"name": "r²SCAN", "program": "dft", "known_error": "In our tests on 74 crystals, 83 quadrupole couplings of various elements lay typically 10% from the measured ones, and within 25% four times in five, though small ones can be far off."}, "notes": ["The gradients are for atoms at rest. Vzz is the tensor's principal value of largest size.", "The remaining notes are on the crystal's structure and ground state.", "In our tests on compounds of Rh, Ir, Pd, Pt or Au with oxygen or a halogen, the gap in r²SCAN was typically 30 to 50% narrower than HSE06's, which may itself be too wide."], "structure": {"cell": {"a": 5.459, "c": 10.535}, "sites": [["Cd", "4a", 0, 0, 0.25], ["Pd", "4d", 0, 0.5, 0], ["F", "16l", 0.1786, 0.6786, 0.1363]], "relaxed_in": "r²SCAN", "starting_structure": "a calculated one from the Open Quantum Materials Database"}, "values": {"sites": {"Cd": {"Vzz_1e21_V_per_m2": 4.11, "asymmetry": 0.0, "Vzz_axis": "along c"}, "Pd": {"Vzz_1e21_V_per_m2": null}, "F": {"Vzz_1e21_V_per_m2": 12.0, "asymmetry": 0.72}}}, "ground_state": {"method": "r²SCAN", "program": "dft", "energy_above_hull_meV_per_atom": 25, "magnetic_order": "none"}, "notes_on_the_results": {"notes": ["In 10²¹ V/m², Vzz comes out as −36.7 (asymmetry 0.06) at Pd. That isn't given as a value, since it's what is left of large parts that cancel, on which our codes have disagreed."]}, "run_times": {"this_property": ["r²SCAN single point with electric field gradients (12 atoms, 245 k-points): 7 s on 4 vCPUs (AMD EPYC)."]}}